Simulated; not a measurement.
{"formula": "SrAg2NiF6", "space_group": "P2_1/c", "property": "surface energy and band edges", "of": {"face": "(0 1 0)", "termination": "F, with F at 0.26 Å and AgF at 0.98 Å beneath it as cut"}, "method": {"name": "r²SCAN+U (U = 2.4 eV on Ni) on a slab, with HSE06 for the band edges that are marked so", "program": "dft", "known_error": "Magnets with a gap are untested, and on ten faces of other crystals ionisation energies were on average 0.8 eV too low in r²SCAN and 0.4 eV off in HSE06, and up to 1.7 and 1.1 too low. No slab in those tests had a U."}, "notes": ["The slab was started in the crystal's magnetic order, and no other was tried at the face.", "The band edges are the crystal's own, and leave out the face's states in the gap.", "The moments are sizes, for each element's outermost atoms, however deep those lie. Each is within a sphere whose radius is about 0.4 of its atom's shortest bond, so a change in that bond at the face changes the value by that alone.", "The cut breaks 12.5 Ag–F (2.46 to 2.68 Å), 4.2 Ni–F (2.02 Å) and 4.2 Sr–F (2.38 Å) bonds per nm², for the two new faces together.", "With a U, the d or f electrons at a face may have several states, and no other was sought.", "The slab is bare and stoichiometric. A learned potential (PET-OMat) chose its cut and starting positions, from which r²SCAN+U relaxed it, with its middle held. A reconstruction may have been missed.", "The remaining notes are on the crystal's structure and ground state.", "In our tests on five chlorides and bromides, the gap in r²SCAN with a U was up to 1.5 eV too narrow. We have tested no fluoride, whose gap may be several eV too narrow.", "r²SCAN+U can choose the wrong magnetic order, or give one to a crystal that really has none."], "caution": "The crystal's structure or ground state is in some doubt; see the notes after the results.", "structure": {"cell": {"a": 5.79, "b": 5.989, "c": 10.022, "beta": 123.95}, "sites": [["Ag", "4e", 0.2725, 0.059, 0.7518], ["Sr", "2a", 0, 0, 0], ["Ni", "2d", 0.5, 0, 0.5], ["F", "4e", 0.1535, 0.0567, 0.277], ["F", "4e", 0.2845, 0.6786, 0.0626], ["F", "4e", 0.4025, 0.2217, 0.072]], "relaxed_in": "r²SCAN+U (U = 2.4 eV on Ni)", "starting_structure": "a calculated one from the Alexandria database", "slab": {"atoms": 60, "thickness_A": 18.0, "surface_cell": {"a": 5.79, "b": 8.32, "gamma": 91.3}}}, "values": {"surface_energy_J_per_m2": 0.55, "ionisation_energy_eV": 6.32, "electron_affinity_eV": 3.79, "ionisation_energy_hse06_eV": 7.32, "electron_affinity_hse06_eV": 3.33, "gap_at_face_eV": 2.22, "filled_surface_states_above_valence_top_eV": 0.3, "tensile_surface_stress_averaged_over_directions_N_per_m": 0.4, "outer_atoms_move_out_from_slab_middle_A": {"F": -0.52}, "moment_within_spheres_of_topmost_atoms_μB": {"Ni": 1.71}, "their_moment_within_spheres_in_the_crystal_μB": {"Ni": 1.75}}, "ground_state": {"method": "r²SCAN+U", "program": "dft", "energy_above_hull_meV_per_atom": 62, "magnetic_order": "ferromagnetic", "kind_of_order_is_decided_in_this_method": false}, "notes_on_the_results": {"notes": ["The remaining notes are on the crystal's structure and ground state.", "The magnetic order is undecided, since the lowest states are too close to rank with confidence."]}, "run_times": {"this_property": ["The learned potential PET-OMat, first guess at the structure, which DFT may not use (20 atoms): 8 s on 4 vCPUs (AMD EPYC).", "The learned potential PET-OMat, screening and relaxations of candidate slabs, 3 runs (at most 96 atoms): from 75 s (1 face) to 9.0 min (14 faces) on 16 vCPUs (AMD EPYC), summing to 13 min.", "r²SCAN+U single point, 13 runs (spin-polarised): from 17 s (20 atoms, 48 k-points) to 2.9 min (60 atoms, 16 k-points, cell with vacuum) on 16 vCPUs (Intel Xeon), summing to 16 min.", "r²SCAN+U relaxation in a fixed cell, 6 runs (spin-polarised, cell with vacuum): from 72 s (40 atoms, 9 k-points, 5 steps) to 3.4 min (60 atoms, 9 k-points, 5 steps) on 16 vCPUs (Intel Xeon), summing to 15 min.", "r²SCAN+U single point with band energies, 3 runs (60 atoms, spin-polarised, cell with vacuum): from 5.0 min (12 k-points, bands at 22 k-points) to 9.3 min (16 k-points, bands at 38 k-points) on 16 vCPUs (Intel Xeon), summing to 20 min.", "r²SCAN+U single point with band energies (20 atoms, 24 k-points, bands at 1 k-point, spin-polarised): 51 s on 4 vCPUs (Intel Xeon).", "HSE06 single point, 4 runs (spin-polarised): from 62 s (20 atoms, 24 k-points) to 6.4 min (40 atoms, 9 k-points, cell with vacuum) on 16 vCPUs (Intel Xeon), summing to 18 min.", "Together these used 22 vCPU-hours.", "These runs were for 3 cuts of its faces together."]}}